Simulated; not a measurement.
{"formula": "In2SbP", "space_group": "I-42d", "property": "Pockels effect", "method": {"name": "r²SCAN perturbation theory for χ⁽²⁾, the Raman tensors and the Born charges, and r²SCAN+rVV10 finite displacements for the vibrations at Γ, in a clamped cell at 0 K and at low optical frequency", "program": "The DFT code, with our own scripts for combining those by Veithen, Gonze and Ghosez's formula", "known_error": "The error of these figures isn't known, since our tests against measurement counted no such run."}, "notes": ["The values leave out spin–orbit coupling.", "The remaining notes are on the crystal's structure and ground state.", "With spin–orbit coupling a gap in r²SCAN+rVV10 is usually too narrow, so it needn't be nearer the real one than the gap without."], "caution": "Some of these results are doubtful; see the notes after them.", "values": {"largest_r_pm_per_V": null, "largest_n3r_pm_per_V": null, "largest_n3r_over_the_permittivity_along_the_field_pm_per_V": null}, "structure": {"cell": {"a": 6.208, "c": 12.323}, "sites": [["In", "8d", 0.2835, 0.25, 0.125], ["Sb", "4a", 0, 0, 0], ["P", "4b", 0, 0, 0.5]], "relaxed_in": "r²SCAN+rVV10", "starting_structure": "a calculated one from the Alexandria database"}, "ground_state": {"method": "r²SCAN+rVV10", "program": "dft", "energy_above_hull_meV_per_atom": 22, "magnetic_order": "none"}, "notes_on_the_results": {"notes": ["This run failed a check, so its figures are only in these notes, as calculated, and aren't given as values. In r²SCAN+rVV10 the least direct gap is only 0.48 eV, under our limit of 0.7 eV, below which a response of third order depends strongly on the gap, and may not be converged.", "The electrons' response keeps r²SCAN's own gap, which is about 0.5 eV on its k-mesh, though a mesh can miss the band edges. The cell is clamped, as above its acoustic resonances, so the part that a piezoelectric strain adds is left out.", "r in pm/V, with its electrons' and its ions' parts in brackets, and x, y and z along a, b and c: r₆₃ = +3.91 (+5.22, −1.30), r₄₁ = +3.83 (+5.10, −1.28), and symmetry gives the rest.", "The largest coefficient for any polarisation of the light and direction of the field is 4.45 pm/V, for light polarised at θ = 55° from z and φ = 45° from x, and a field at θ = 54° from z and φ = 45° from x. The clamped permittivity along that field is 15.2.", "Of that coefficient, taken as positive, the electrons give +5.94 pm/V and the ions −1.48. The ions' largest parts come from the vibrations at 288 cm⁻¹ (−0.56 pm/V, with its kinetic energy 90% on P), 181 cm⁻¹ (−0.48 pm/V, with 60% on Sb and 40% on In) and 177 cm⁻¹ (−0.28 pm/V, with 50% on Sb and 50% on In).", "The electrons' refractive index n at low frequency is 3.506 for light polarised across c and 3.544 along it. A field E changes the refractive index n by −n³rE/2.", "The product n³r reaches 194 pm/V, for about the same light and field as r.", "The ratio of n³r to the clamped permittivity along the field reaches 12.8 pm/V, for about the same light and field as r.", "The remaining notes are on the crystal's structure and ground state.", "In r²SCAN+rVV10, a gap as narrow as this crystal's is often half the real one, or less."]}, "run_times": {"this_property": ["r²SCAN DFPT Raman tensors and χ⁽²⁾ with their ground state (8 atoms, 4×4×4 k-mesh, 7×7×7 k-mesh for the density and further k-points of its own for the field's response): 12 min on 16 vCPUs (AMD EPYC).", "r²SCAN+rVV10 finite-difference Γ-point phonons with their ground state (8 atoms, 144 k-points): 49 s on 16 vCPUs (AMD EPYC).", "r²SCAN DFPT permittivity and Born charges with their ground state (8 atoms, 144 k-points, further k-points of its own for the field's response): 2.1 min on 4 vCPUs (AMD EPYC 9R45).", "Together these used 3.5 vCPU-hours."]}}